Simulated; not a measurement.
{"step": "(CH3)2NNH2* → N(CH3)2* + NH2*", "covered_by": "NH*, 8 in the cell, or 7.8 a nm²", "face": "Ir(111)", "about": "Part of a network of reactions for the thermal atomic layer deposition of Ir on itself. The slab was cut from the crystal at rev-vdW-DF2's lattice (a = 3.859 Å), and is 11.1 Å thick, with its lowest 67% of atoms held. In rev-vdW-DF2's tests of this slab with Cl, CO and an adatom, a finer k-mesh than the energies' moved an energy of adsorption by up to 0.02 eV (1.0%), a wider cell (where the site was the same) by 0.05 eV (2.3%), and more held layers by 0.06 eV (2.9%), where the percentages are of those energies' mean size.", "method": "Plane-wave PAW DFT in our DFT code. rev-vdW-DF2 made the structures and vibrations, from starts that learned potentials proposed, and r²SCAN+rVV10, optB88-vdW and RPBE are single points on those structures. optB88-vdW is close kin to rev-vdW-DF2, so their agreement shows little. RPBE has no dispersion, so it binds large fragments too weakly, to the slab and to each other. A star marks what is adsorbed. Energies are electronic, with no zero-point energy unless they say so. PET-MAD ran with D3 dispersion. The slab is Ir96, with its lowest 64 atoms held, in a cell of 1.03 nm² by 27.5 Å, with a dipole correction. Its k-mesh is 2×2 shifted for structures and 3×3 shifted for energies, which are extrapolated from a Gaussian smearing of 0.2 eV. Each energy had a search for lower electronic states. rev-vdW-DF2's also tested for a magnet, and the other methods have spin only where it found one. In a bond or a structure the slab's atoms are marked (s) and the layer's (l), and z is from the slab's highest atom under the layer alone. Atoms count as bonded within 1.22 times the sum of their covalent radii plus 0.1 Å, and hollows of different stacking aren't told apart. Wavenumbers are with the slab held still, so by the reduced mass the stretch of a bond to one of its atoms is too low, by up to about half where that atom is much the lighter. The layer is held still too, so the stretch of a heavy atom's bond to one of its light atoms can be several times too low. The layer's copies are spectators, and whatever the equation names is added to them. Every structure has that same count, which stay whole on the slab but are arranged anew, and its energy is taken against the layer alone, as its own search arranged it, which needn't be the lowest way. What is added can squeeze the spectators into the rest of a small cell, which can cost more than on a wide face at this coverage. Only a metal atom that is added, bare or in a complex, may bond to spectators, and not if one of its ligands is their like. Any other bond to one counts as another species, and so as another step. Whether such a layer would form, or last at a process's temperature, isn't tested here. Each reactant and product is at its lowest found, in a cell of its own with the whole layer.", "the_layer_alone_in_rev-vdW-DF2": {"copies_by_their_bonds": {"N to 3 Ir": 8}}, "search": "The learned potential PET-MAD began 18 scans and 40 guesses with the bonds half made, tried tops in 64 further arrangements of the spectators, and refined the lowest. DFT tried 3 of its lowest paths, and a lower one may exist. Moves between sites, of the spectators too, are taken to be faster than the step.", "known_errors": ["Against 15 barriers of small molecules on Ru, Rh, Ir and NiAl, derived from measurements (three are those of functionals that match molecular beams, one of them RPBE), the mean absolute error was 0.41 eV (46% of the mean size) in rev-vdW-DF2, 0.50 (55%) in r²SCAN+rVV10, 0.35 (39%) in optB88-vdW and 0.16 (18%) in RPBE. On average rev-vdW-DF2 put the 7 from the gas 0.56 eV (77%) too low, the 5 splittings on the surface 0.29 eV (31%) too low and the 3 recombinations 0.28 eV (22%) too high. In rev-vdW-DF2, 29 differences between them of over 0.2 eV (0.87 on average) were 58% off, and 86% had the right sign. So rev-vdW-DF2 missed our pass mark (0.2 eV and 25%, with differences under 50% off and 85% right in sign). RPBE met it. Trends between faces are barely tested. No measured case had a halogen, a precursor or a large ligand, or was on Mo or a silicide.", "That check is of clean faces. Among spectators only two values were checked, water's binding among O on Ru and CO's barrier to burning among O on Rh (with 0.44 of a layer, against the measured 0.5), and the mean absolute error was 0.18 eV (20% of the mean size) in rev-vdW-DF2, 0.33 (37%) in r²SCAN+rVV10, 0.18 (21%) in optB88-vdW and 0.27 (30%) in RPBE. These are too few for a pass.", "A lower arrangement may exist. A fragment that is no step's reactant has seldom had such a start.", "Of 161 random states and tops on covered faces, a search twice as long from another seed found one lower by over 0.1 eV for 29 (18%), by 1.12 eV at most, and only a higher one for 25. It found one for 1 of the 2 that had none.", "In 14 random cases with no spin in the narrower cells, VASP's r²SCAN+rVV10 gave the saddles' heights over their two ends within 0.008 eV of this program's on average (1.0% of their mean size), and 0.04 eV at worst."], "outcome": "The top is a saddle that was converged on DFT's forces, with a negative curvature along its mode. DFT relaxations from its two sides gave the structures before and after it. Those could stop at 0.05 eV/Å, so either may be a shelf and no true minimum.", "top_above_the_reactants_eV": {"covered": {"rev-vdW-DF2": 0.71, "r²SCAN+rVV10": 0.5, "optB88-vdW": 0.79, "RPBE": 1.8, "range": "1.30 eV, 137% of their mean size (0.29 eV without RPBE)"}, "clean": {"rev-vdW-DF2": 0.2, "r²SCAN+rVV10": 0.29, "optB88-vdW": 0.17, "RPBE": 0.2}}, "top_above_the_free_molecule_eV": {"covered": {"rev-vdW-DF2": -0.05, "r²SCAN+rVV10": -0.37, "optB88-vdW": -0.07, "RPBE": 1.72, "range": "2.09 eV, 378% of their mean size (0.32 eV without RPBE)", "signs": "differ, but only by RPBE's"}, "clean": {"rev-vdW-DF2": -1.65, "r²SCAN+rVV10": -1.91, "optB88-vdW": -1.66, "RPBE": -0.27}}, "rise_of_the_top_from_the_clean_face_eV": {"rev-vdW-DF2": 1.59, "r²SCAN+rVV10": 1.54, "optB88-vdW": 1.59, "RPBE": 1.99, "range": "0.45 eV, 27% of their mean size (0.05 eV without RPBE)", "signs": "agree"}, "rates": {"about": "By transition-state theory, at kT/h over the highest in free energy of the top and the two sides, with no tunnelling, diffusion or count of equivalent paths. Where two fragments meet, a constant is per site, and is to be multiplied by both coverages. The adsorbate's atoms vibrate harmonically on a rigid slab, with imaginary modes and those under 50 cm⁻¹ raised to that, which understates the entropy of what is loosely bound. They leave out the layer's own vibrations and the entropy of its arrangements. The products apart have no energy here, so no rise to them is counted.", "°C": [200, 300, 400], "forward": {"rev-vdW-DF2_zero_point_change_to_the_top_eV": -0.03, "rev-vdW-DF2_prefactor_over_the_top_at_300_°C_per_s": "8.5e+10", "log10_rate_constant_per_s": {"rev-vdW-DF2": [3.6, 4.9, 5.8], "r²SCAN+rVV10": [6.0, 6.8, 7.4], "optB88-vdW": [2.8, 4.2, 5.2], "RPBE": [-7.9, -4.7, -2.3], "range": [13.9, 11.5, 9.7], "range_without_RPBE": [3.2, 2.6, 2.2]}}, "from_the_gas": {"about": "Of an ideal gas that is trapped at every collision, and then either leaves or takes this step, on 15 sites a nm². It assumes a free way to where the path begins, which may be a ready hole in the layer, so the real chance may be orders of magnitude lower.", "collisions_per_site_and_s_at_10_Pa": [10000.0, 9500.0, 8700.0], "log10_chance_per_collision_if_the_way_in_is_free": {"rev-vdW-DF2": [-5.4, -5.4, -5.3], "r²SCAN+rVV10": [-2.0, -2.6, -2.9], "optB88-vdW": [-5.2, -5.2, -5.1], "RPBE": [-24.3, -21.0, -18.6], "range": [22.3, 18.4, 15.7], "range_without_RPBE": [3.4, 2.8, 2.4]}}}, "in_rev-vdW-DF2": {"apart": {"(CH3)2NNH2*": "it lies clear of the slab", "NH2*": "N to 1 Ir"}, "along_the_path": {"before": {"eV_against_the_top_on_the_structures_mesh": -0.17, "parting_N5–N10_Å": 1.49, "bonded": "N to 1 Ir"}, "top": {"eV_against_the_top_on_the_structures_mesh": 0.0, "parting_N5–N10_Å": 1.77, "bonded": "N to 1 Ir (×2)"}, "after": {"eV_against_the_top_on_the_structures_mesh": -0.56, "parting_N5–N10_Å": 2.85, "bonded": "N to 1 Ir (×2)"}}, "at_the_top": {"bonds_to_the_slab_Å": {"N5–Ir(s)": [2.17], "N10–Ir(s)": [2.03]}, "own_bonds_Å": {"C1–N5": 1.47, "N5–C6": 1.47, "N5–N10": 1.77}, "bader_charge_e": 0.02, "bader_charges_e": {"C1": 0.28, "N5": -0.68, "C6": 0.29, "N10": -0.71}, "work_function_eV": {"the_layer_alone": 2.9, "with_it": 2.27}, "wavenumbers_cm-1": "405i 125 149 165 241 245 286 305 354 391 477 526 622 865 899 962 982 1056 1116 1148 1177 1349 1370 1393 1410 1416 1426 1441 2872 2880 2964 2969 2997 3002 3262 3372", "to_the_nearest_spectators_Å": ["H8–H(l) 2.07", "H12–N(l) 2.52", "H11–N(l) 2.58"], "structure_Å": "C1 0.00 0.00 2.81; H2 0.59 0.76 2.28; H3 0.61 -0.92 2.86; H4 -0.27 0.33 3.84; N5 -1.21 -0.30 2.03; C6 -2.09 -1.16 2.84; H7 -2.28 -0.69 3.82; H8 -1.58 -2.12 3.01; H9 -3.02 -1.35 2.29; N10 -2.09 1.23 1.86; H11 -2.96 1.06 2.39; H12 -1.50 1.91 2.36; Ir(s) -0.95 -0.72 -0.08; Ir(s) -2.30 1.57 -0.13; H(l) -0.98 -3.90 2.14; N(l) 0.42 3.03 1.18; N(l) -4.96 -0.03 1.17"}}, "notes": ["(CH3)2NNH2* is bound differently on the clean face (N to 1 Ir (×2)), so the two faces' values are of unlike states."], "doubts": ["The barrier to getting through the layer from the gas has no estimate here, and may be what limits this step."], "run_times": ["a search for a fragment's layers with the learned potential PET-MAD (136 atoms): 1,955 s on 16 vCPUs (AMD EPYC).", "anneals by molecular dynamics, and relaxations with a learned potential, and not DFT (112 atoms): 103 s on one shared H100.", "relaxations with a learned potential, and not DFT (112 atoms): 1 s on one shared H100.", "rev-vdW-DF2 relaxation of a slab in our DFT code, 4 runs (112 atoms): 80 to 98 s each on 16 vCPUs (AMD EPYC).", "rev-vdW-DF2 single point on a slab in our DFT code, with a search for lower electronic states, 3 runs (112 to 124 atoms): 135 to 634 s each on 16 vCPUs (AMD EPYC, Intel Xeon).", "a search for a fragment's poses with the learned potential PET-MAD (108 atoms): 702 s on 16 vCPUs (AMD EPYC).", "a search for a step's saddles with the learned potential PET-MAD, 2 runs (108 to 124 atoms): 1,346 to 3,212 s each on 16 vCPUs (AMD EPYC).", "a search for a fragment's poses among spectators with the learned potential PET-MAD (124 atoms): 571 s on 16 vCPUs (AMD EPYC).", "rev-vdW-DF2 search for a saddle and its ends in our DFT code, with the learned potential PET-MAD choosing the steps (124 atoms): 1,998 s on 16 vCPUs (Intel Xeon).", "r²SCAN+rVV10 single point on a slab in our DFT code, with a search for lower electronic states, 2 runs (112 to 124 atoms): 229 to 2,157 s each on 16 vCPUs (AMD EPYC, Intel Xeon).", "optB88-vdW single point on a slab in our DFT code, with a search for lower electronic states, 2 runs (112 to 124 atoms): 57 to 156 s each on 16 vCPUs (AMD EPYC, Intel Xeon).", "RPBE single point on a slab in our DFT code, with a search for lower electronic states, 2 runs (112 to 124 atoms): 57 to 89 s each on 16 vCPUs (AMD EPYC, Intel Xeon).", "rev-vdW-DF2 force constants of an adsorbate by finite differences in our DFT code, 2 runs (124 atoms): 1,071 to 1,072 s each on 16 vCPUs (Intel Xeon)."]}